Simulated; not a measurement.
{"formula": "Ca2GaMoO6", "space_group": "P2_1/c", "property": "electronic permittivity and Born charges", "method": {"name": "HSE06 perturbation theory, with the ions held, on the structure from r²SCAN+U (U = 2.7 eV on Mo), in its magnetic order", "program": "dft", "known_error": "In our tests of HSE06 on 15 magnetic insulators, beside four in which it gave no value or didn't finish, the electronic permittivity was typically 6% from the measured one, and no crystal's mean error was much over 10%, except in two compounds of Eu, whose values were 20 and 51% too high, but no tested crystal had a moment on a 4d or 5d metal."}, "notes": ["The indices and the reflectance, at normal incidence, hold well below the gap and above the vibrations, and the polarisability is by Clausius and Mossotti's relation. A single permittivity is a mean over directions, and the single index and the reflectance follow from the mean electronic permittivity. The principal indices are listed lowest first, and the birefringence is their spread.", "Tensors have x along a and y in the plane of a and b, and a Born tensor is that of the atom at its site's listed position, with a row for each direction of the field. An element's sites are numbered in the structure's order.", "The structure's stability wasn't tested in HSE06.", "The remaining notes are on the crystal's structure and ground state.", "The gap in r²SCAN+U may be too narrow, but a U on Mo or W can also open a gap in a crystal that is really a metal.", "r²SCAN+U can choose the wrong magnetic order, or give one to a crystal that really has none.", "A U can give moments to a compound with one d electron that really has none, as it does the metal SrVO₃, and VO₂, whose ions really pair."], "caution": "Some of these results are doubtful; see the notes after them.", "values": {"electronic_permittivity": 4.6, "refractive_index": 2.15, "principal_refractive_indices": [2.124, 2.153, 2.159], "birefringence": 0.036, "reflectance_below_the_gap": 0.133, "electronic_polarisability_Å3_per_formula_unit": 14.8, "electronic_permittivity_tensor": [[4.6, 0, -0.08], [0, 4.64, 0], [-0.08, 0, 4.57]], "born_charges_e": [{"site": "Ca", "mean": 2.45, "tensor": [[2.49, -0.04, -0.12], [-0.25, 2.47, 0.11], [0.06, 0.18, 2.39]]}, {"site": "Ga", "mean": 4.31, "tensor": [[4.26, -0.26, 0.52], [0.52, 4.43, -0.01], [-0.58, 0.09, 4.25]]}, {"site": "Mo", "mean": 6.37, "tensor": [[6.31, -0.92, -0.6], [-0.42, 6.73, 0.11], [0.08, -0.06, 6.06]]}, {"site": "O1", "mean": -2.54, "tensor": [[-1.87, 0.04, -0.37], [-0.1, -1.79, 0.04], [-0.35, 0.18, -3.96]]}, {"site": "O2", "mean": -2.53, "tensor": [[-3.14, 0.98, 0.25], [0.99, -2.69, -0.17], [0.29, -0.08, -1.77]]}, {"site": "O3", "mean": -2.72, "tensor": [[-2.77, -1.35, 0.28], [-1.3, -3.57, 0.4], [0.25, 0.29, -1.82]]}]}, "structure": {"cell": {"a": 5.38, "b": 5.474, "c": 9.424, "beta": 125.3}, "sites": [["Ca", "4e", 0.2562, 0.0472, 0.7467], ["Ga", "2a", 0, 0, 0], ["Mo", "2d", 0.5, 0, 0.5], ["O", "4e", 0.1617, 0.0236, 0.2466], ["O", "4e", 0.2493, 0.7101, 0.0469], ["O", "4e", 0.3453, 0.2156, 0.0412]], "relaxed_in": "r²SCAN+U (U = 2.7 eV on Mo)", "starting_structure": "a calculated one from the Alexandria database"}, "ground_state": {"method": "r²SCAN+U", "program": "dft", "energy_above_hull_meV_per_atom": 26, "magnetic_order": "ferromagnetic"}, "notes_on_the_results": {"notes": ["Where the gap without exact exchange is narrow or closed, as it is here, HSE06's electronic permittivity can be far off."]}, "run_times": {"this_property": ["HSE06 single point (20 atoms, 36 k-points, spin-polarised): 3.6 min on 16 vCPUs (Intel Xeon).", "HSE06 DFPT permittivity and Born charges with their ground state (20 atoms, 36 k-points, further k-points of its own for the field's response, spin-polarised): 13 min on 32 vCPUs (Intel Xeon).", "Together these used 7.9 vCPU-hours."]}}